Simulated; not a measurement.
{"formula": "YGe", "space_group": "Pnma", "property": "plasma frequency and Fermi velocity", "method": {"name": "r²SCAN", "program": "The DFT code and BoltzTraP2 26.3.1", "known_error": "In our tests on 28 metals, its plasma frequencies missed the measured ones by 13% in the median and were mostly too high, most of all in the magnets Fe and FeSn, at 1.7 and 2.6 times the measured."}, "notes": ["BoltzTraP2 interpolated the bands from 210 irreducible k-points. The sums over the Fermi surface are at 300 K, without spin–orbit coupling. The plasma frequency is Drude's, unscreened. All electrons are taken to have one mean free path λ, which isn't calculated. Correlations that make electrons heavier are left out."], "structure": {"cell": {"a": 7.973, "b": 3.941, "c": 5.78}, "sites": [["Y", "4c", 0.1804, 0.25, 0.1188], ["Ge", "4c", 0.0416, 0.25, 0.6426]], "relaxed_in": "r²SCAN", "starting_structure": "a calculated one from the Alexandria database"}, "values": {"plasma_frequency_eV": 3.69, "rms_fermi_velocity_1e5_m_per_s": 5.35, "resistivity_times_mean_free_path_1e-16_ohm_m2": 19.7, "lowest_plasma_frequency_eV": 2.2, "highest_plasma_frequency_eV": 5.38, "resistivity_times_mean_free_path_along_best_axis_1e-16_ohm_m2": 9.48, "resistivity_times_mean_free_path_along_worst_axis_1e-16_ohm_m2": 51.1}, "ground_state": {"method": "r²SCAN", "program": "dft", "energy_above_hull_meV_per_atom": 0, "magnetic_order": "none"}, "notes_on_the_results": {"notes": ["The plasma frequency is 5.38 eV along b, 2.68 along c and 2.20 along a, with a root mean square of 3.69.", "The resistivity times λ is 9.48 × 10⁻¹⁶ Ω m² along b, 37.2 along c and 51.1 along a, with a harmonic mean of 19.7."]}, "run_times": {"this_property": ["r²SCAN single point with band energies (8 atoms, 240 k-points, bands at 84 k-points): 16 s on 4 vCPUs (AMD EPYC).", "r²SCAN single point with band energies, 2 runs (8 atoms, 240 k-points): 8 s (bands at 210 k-points) and 10 s (bands at 320 k-points) on 16 vCPUs (AMD EPYC).", "BoltzTraP2, band interpolation and Boltzmann transport, 2 runs (8 atoms, 5 bands): 4 s (84 irreducible k-points) and 4 s (210 irreducible k-points) on 4 vCPUs (AMD EPYC).", "Together these used 6.4 vCPU-minutes."]}}